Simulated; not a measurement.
{"formula": "Ag5SiS4", "space_group": "Pmmn", "property": "relaxed structure and formation energy", "method": {"name": "r²SCAN", "program": "dft", "known_error": "On compounds other than oxides and halides in our tests, it missed measured formation enthalpies by 0.06 eV per atom and volumes by 1.6% on average. Its competing phases and elements may have used any of our builds. Put on one zero, their energies agreed within 0.13 meV per atom in nine of ten, but about one magnetic run in fifty ended in another state."}, "notes": ["The hull is built from a list of measured and predicted phases of these elements, in the same method. Most of those were relaxed by a learned potential and then loosely by DFT, which in a few left the potential's cell as it was.", "In our tests the cohesive energies of 22 transition metals missed by 0.4 eV per atom on average, and a compound carries its elements' errors in proportion.", "The states at the Fermi level are averaged over about 0.1 eV.", "A label such as Ag1 counts that element's sites, in the structure's order.", "The formation energy is relative to fcc Ag, diamond Si and orthorhombic S₈.", "Our list of phases has no other structure of this formula, so none was compared."], "values": {"formation_energy_eV_per_atom": -0.233, "energy_above_hull_meV_per_atom": 104, "cohesive_energy_eV_per_atom": 3.32, "band_gap_eV": 0.0, "states_at_fermi_level_per_eV_per_atom": 0.23, "unenhanced_sommerfeld_coefficient_mJ_per_K2_per_mol_of_atoms": 0.55, "density_g_per_cm3": 5.33, "volume_Å3_per_atom": 21.69, "magnetic_order": "none", "dimensions_of_bonding": 3, "is_polar": false, "nearest_neighbours_Å": {"Si–S": 2.13, "Ag–S": 2.54}, "neighbours": {"Ag1": "2 S at 2.55 Å (95° apart) and 4 Ag at 2.87 Å", "Ag2": "3 S (1 at 2.54, 1 at 2.59 and 1 at 2.67 Å) and 3 Ag (1 at 2.86, 1 at 2.87 and 1 at 2.90 Å)", "Si": "4 S (2 at 2.13 and 2 at 2.15 Å) [SiS₄ tetrahedron, angles 106 to 118°]", "S1": "1 Si at 2.15 Å and 4 Ag (2 at 2.59 and 2 at 2.67 Å)", "S2": "1 Si at 2.13 Å and 3 Ag (2 at 2.54 and 1 at 2.55 Å)"}, "shortest_distances_of_other_pairs_Å": {"Ag–Si": 3.76}, "lowest_mixture_of_other_formulas": [{"formula": "Ag10Si3S11", "space_group": "P-1", "share_of_atoms": 0.686, "formation_energy_eV_per_atom": -0.4, "structure_is_from": "the Materials Project"}, {"formula": "Ag8SiS6", "space_group": "Pna2_1", "share_of_atoms": 0.214, "formation_energy_eV_per_atom": -0.295, "structure_is_from": "the Materials Project"}, {"formula": "Ag", "share_of_atoms": 0.1}], "energy_above_that_mixture_meV_per_atom": 104}, "structure": {"origin_choice": 2, "cell": {"a": 7.422, "b": 10.128, "c": 5.772}, "sites": [["Ag", "2a", 0.25, 0.25, 0.1423], ["Ag", "8g", 0.0571, 0.1069, 0.7926], ["Si", "2b", 0.25, 0.75, 0.7486], ["S", "4e", 0.25, 0.5799, 0.9717], ["S", "4f", 0.5032, 0.25, 0.4405]], "relaxed_in": "r²SCAN", "before_relaxation": {"source": "a calculated one from the Alexandria database", "space_group": "Pmmn", "origin_choice": 2, "cell": {"a": 7.461, "b": 10.289, "c": 5.83}, "sites": [["Ag", "2a", 0.25, 0.25, 0.155], ["Ag", "8g", 0.0548, 0.107, 0.8017], ["Si", "2b", 0.25, 0.75, 0.7353], ["S", "4e", 0.25, 0.5823, 0.9602], ["S", "4f", 0.5026, 0.25, 0.4519]]}}, "notes_on_the_results": {"notes": ["DFT reaches this structure both by itself and after a learned potential has taken the relaxation's first steps. No distortion of lower symmetry was looked for, except any that an order of spins or orbitals brings, so the crystal may be unstable against one.", "Through its 2 S, Ag1 shares corners with 4 Ag (Ag–S–Ag 114°) and 2 Si. Through its 3 S, Ag2 shares an edge with 1 Ag, and corners with 6 Ag (Ag–S–Ag 67 to 139°) and 3 Si. Through its 4 S, Si shares corners with 14 Ag.", "No lower state came from starting with parallel spins. The first, coarse run had moments, which died in the relaxation.", "Its electrons could fill whole bands, but these overlap the next by at least 1.17 eV."]}, "run_times": {"relaxation_and_ground_state": ["The learned potential PET-MAD, first guess at the structure, which DFT may not use (20 atoms): 12 s on 4 vCPUs (Intel Xeon).", "r²SCAN single point, 3 runs (20 atoms): from 39 s (72 k-points, light settings) to 71 s (24 k-points, spin-polarised) on 4 vCPUs (Intel Xeon), summing to 2.9 min.", "r²SCAN single point, 3 runs (20 atoms): from 19 s (72 k-points, spin-polarised, light settings) to 28 s (224 k-points) on 16 vCPUs (Intel Xeon), summing to 67 s.", "r²SCAN relaxation, 2 runs (20 atoms, spin-polarised, 6 steps): 36 s (36 k-points) and 72 s (90 k-points) on 16 vCPUs (Intel Xeon).", "r²SCAN single point with band energies (20 atoms, 120 k-points, bands at 116 k-points): 33 s on 16 vCPUs (Intel Xeon).", "Together these used 68 vCPU-minutes."]}}